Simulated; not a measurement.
{"formula": "CsCu2ICl2", "space_group": "P2_1/m", "property": "effective masses", "method": {"name": "r²SCAN+rVV10 without spin–orbit coupling or phonons, as the bare bands' conductivity masses, averaged over each edge's carriers at 300 K", "program": "The DFT code and BoltzTraP2 26.3.1", "known_error": "We have no test on bands as narrow as its holes', whose masses depend strongly on the functional, and whose real carriers often hop as small polarons, while in our tests the electrons' masses of 12 semiconductors were 8% off HSE06's."}, "notes": ["A carrier's mass is the harmonic mean over directions.", "The distance to the next band is the least at one k-point, among the states within 0.1 eV of the edge.", "Spin–orbit coupling on its heavy atoms can change the masses markedly.", "The remaining notes are on the crystal's structure and ground state.", "r²SCAN+rVV10 puts Cu's and Ag's filled d levels too high, so such a compound's gap is typically 1 to 2 eV too narrow, and can close."], "values": {"electron_mass_mₑ": 0.43, "electron_masses_by_direction_mₑ": {"at 13° from [10−1]": 0.38, "along b": 0.44, "at 5° from [101]": 0.48}, "electron_density_of_states_mass_mₑ": 0.42, "effective_density_of_conduction_states_at_300_K_per_cm3": 6.7e+18, "conduction_bottom_at": "Γ", "distance_to_the_next_conduction_band_eV": 0.98, "hole_mass_mₑ": 4.3, "hole_masses_by_direction_mₑ": {"at 3° from c": 2.6, "along b": 3.7, "at 3° from the normal to the bc plane": 27}, "hole_density_of_states_mass_mₑ": 4.4, "effective_density_of_valence_states_at_300_K_per_cm3": 2.3e+20, "valence_top_at": "Γ", "distance_to_the_next_valence_band_eV": 0.1}, "structure": {"cell": {"a": 7.481, "b": 5.538, "c": 8.487, "beta": 110.19}, "sites": [["Cs", "2e", 0.1654, 0.25, 0.3586], ["Cu", "4f", 0.3878, 0.5088, 0.8501], ["I", "2e", 0.7015, 0.25, 0.9151], ["Cl", "2e", 0.1226, 0.25, 0.7494], ["Cl", "2e", 0.6393, 0.25, 0.3839]], "relaxed_in": "r²SCAN+rVV10", "starting_structure": "a calculated one from the Materials Project"}, "ground_state": {"method": "r²SCAN+rVV10", "program": "dft", "energy_above_hull_meV_per_atom": 0, "magnetic_order": "none"}, "run_times": {"this_property": ["r²SCAN+rVV10 single point with band energies, 6 runs (12 atoms, 36 k-points): from 12 s (bands at 53 k-points) to 21 s (bands at 320 k-points) on 16 vCPUs (AMD EPYC), summing to 91 s.", "BoltzTraP2, band interpolation and Boltzmann transport (12 atoms, 9 bands, 469 irreducible k-points): 26 s on 4 vCPUs (AMD EPYC).", "Together these used 26 vCPU-minutes."]}}